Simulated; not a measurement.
{"formula": "Y6Pd2In", "space_group": "Immm", "property": "plasma frequency and Fermi velocity", "method": {"name": "r²SCAN", "program": "The DFT code and BoltzTraP2 26.3.1", "known_error": "In our tests on 28 metals, its plasma frequencies missed the measured ones by 13% in the median and were mostly too high, most of all in the magnets Fe and FeSn, at 1.7 and 2.6 times the measured."}, "notes": ["BoltzTraP2 interpolated the bands from 512 irreducible k-points. The sums over the Fermi surface are at 300 K, without spin–orbit coupling. The plasma frequency is Drude's, unscreened. All electrons are taken to have one mean free path λ, which isn't calculated. Correlations that make electrons heavier are left out."], "structure": {"cell": {"a": 9.511, "b": 9.882, "c": 10.38}, "sites": [["Y", "8l", 0, 0.3008, 0.2345], ["Y", "8m", 0.1983, 0, 0.1717], ["Y", "8n", 0.2915, 0.3181, 0], ["Pd", "4g", 0, 0.1546, 0], ["Pd", "4i", 0, 0, 0.3662], ["In", "2b", 0, 0.5, 0.5], ["In", "2d", 0.5, 0, 0.5]], "relaxed_in": "r²SCAN", "starting_structure": "a calculated one from the Alexandria database"}, "values": {"plasma_frequency_eV": 1.59, "rms_fermi_velocity_1e5_m_per_s": 2.12, "resistivity_times_mean_free_path_1e-16_ohm_m2": 45.1, "lowest_plasma_frequency_eV": 1.42, "highest_plasma_frequency_eV": 1.81, "resistivity_times_mean_free_path_along_best_axis_1e-16_ohm_m2": 36.1, "resistivity_times_mean_free_path_along_worst_axis_1e-16_ohm_m2": 52.6}, "ground_state": {"method": "r²SCAN", "program": "dft", "energy_above_hull_meV_per_atom": 10, "magnetic_order": "none"}, "notes_on_the_results": {"notes": ["The plasma frequency is 1.81 eV along a, 1.52 along b and 1.42 along c, with a root mean square of 1.59. On their own k-mesh, these sums have 0.58 states per eV and atom at the Fermi level.", "The resistivity times λ is 36.1 × 10⁻¹⁶ Ω m² along a, 50.3 along c and 52.6 along b, with a harmonic mean of 45.1."]}, "run_times": {"this_property": ["r²SCAN single point with band energies, 7 runs (18 atoms, 96 k-points): from 22 s (bands at 38 k-points) to 1.8 min (bands at 512 k-points) on 16 vCPUs (Intel Xeon), summing to 7.7 min.", "BoltzTraP2, band interpolation and Boltzmann transport, 4 runs (18 atoms): from 2 s (10 bands, 89 irreducible k-points) to 4 s (11 bands, 512 irreducible k-points) on 4 vCPUs (Intel Xeon), summing to 12 s.", "Together these used 2.1 vCPU-hours."]}}